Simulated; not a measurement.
{"series": "Mo(CO)(NO)* → Mo(CO)* + NO*, on the clean faces of conductors", "what_changes": "the face", "about": "These values are gathered from the members' own records, and the series may have further members that aren't given here. A pair of members is compared in the methods that have both. The methods disagree on it if two put it in opposite orders, each by more than any stated margin, and it's otherwise too close to tell if one is within that margin. Signs are counted likewise. A percentage is null where the mean size is within the margin. Agreement between methods doesn't show that they're right.", "quantities": [{"quantity": "the reaction's energy, in eV", "methods_and_checks": ["Plane-wave PAW DFT. rev-vdW-DF2 made the structures and vibrations, from starts that learned potentials proposed, and r²SCAN+rVV10, optB88-vdW and RPBE are single points on those structures. optB88-vdW is close kin to rev-vdW-DF2, so their agreement shows little, and RPBE has no dispersion, so it binds large fragments too weakly. A star marks what is adsorbed. Each fragment is alone in its cell on a clean face, where a film that grows is crowded and rough. Energies are electronic, with no zero-point energy unless they say so. Against 9 binding energies of H, O and small molecules on Ru, Rh and Ir, derived from measurements, the mean absolute error was 0.33 eV (29% of the mean size) in rev-vdW-DF2, 0.49 (43%) in r²SCAN+rVV10, 0.33 (29%) in optB88-vdW and 0.29 (25%) in RPBE. In rev-vdW-DF2, all of them were too strong. RPBE's error is mostly that of NH₃ and two alkanes, which it binds too weakly or not at all. In rev-vdW-DF2, 7 differences between them of over 0.2 eV (0.61 on average) were 25% off, and 100% had the right sign. So rev-vdW-DF2 missed our pass mark (0.2 eV and 25%, with differences under 50% off and 85% right in sign). Trends between faces are barely tested. No measured case had a halogen, a precursor or a large ligand, or was on Mo or a compound. In all 26 whole reactions that were checked against tabulated enthalpies (of metal halides, carbonyls and RuO₄), all four methods put the way from the gaseous precursor to the film too far uphill, by a mean 1.6 to 1.9 eV a molecule (47% to 57% of the mean size). Their spread doesn't show this error, and how it's shared among the steps is unknown."], "members": [{"member": "Mo(110)", "rev-vdW-DF2": 0.44, "r²SCAN+rVV10": 0.5, "optB88-vdW": 0.42, "RPBE": 0.39}, {"member": "Mo(111)", "rev-vdW-DF2": 0.24, "r²SCAN+rVV10": 0.27, "optB88-vdW": 0.27, "RPBE": 0.36}, {"member": "Mo(321)", "rev-vdW-DF2": 0.38, "r²SCAN+rVV10": 0.34, "optB88-vdW": 0.45, "RPBE": 0.54}], "agreement": {"margin": 0.05, "all methods but RPBE": {"on_each_member's_sign": {"agree": 3, "disagree": 0}, "on_each_pair's_order": {"agree": 2, "disagree": 0, "too_close_to_tell": 1}}, "all methods": {"on_each_member's_sign": {"agree": 3, "disagree": 0}, "on_each_pair's_order": {"agree": 1, "disagree": 1, "too_close_to_tell": 1}}, "r²SCAN+rVV10 against rev-vdW-DF2": {"on_each_member's_sign": {"agree": 3, "disagree": 0}, "on_each_pair's_order": {"agree": 3, "disagree": 0}, "mean_difference": 0.0167, "mean_absolute_difference_as_percent_of_the_mean_size": 12.3, "mean_absolute_difference_in_changes_between_members_as_percent_of_their_mean_size": 50.0}, "optB88-vdW against rev-vdW-DF2": {"on_each_member's_sign": {"agree": 3, "disagree": 0}, "on_each_pair's_order": {"agree": 2, "disagree": 0, "too_close_to_tell": 1}, "mean_difference": 0.0267, "mean_absolute_difference_as_percent_of_the_mean_size": 11.3, "mean_absolute_difference_in_changes_between_members_as_percent_of_their_mean_size": 45.0}, "RPBE against rev-vdW-DF2": {"on_each_member's_sign": {"agree": 3, "disagree": 0}, "on_each_pair's_order": {"agree": 1, "disagree": 1, "too_close_to_tell": 1}, "mean_difference": 0.0767, "mean_absolute_difference_as_percent_of_the_mean_size": 31.1, "mean_absolute_difference_in_changes_between_members_as_percent_of_their_mean_size": 105.0}}}, {"quantity": "the barrier, as the rise from the reactants to the highest of them, the top and the products, in eV", "methods_and_checks": ["Plane-wave PAW DFT. rev-vdW-DF2 made the structures and vibrations, from starts that learned potentials proposed, and r²SCAN+rVV10, optB88-vdW and RPBE are single points on those structures. optB88-vdW is close kin to rev-vdW-DF2, so their agreement shows little, and RPBE has no dispersion, so it binds large fragments too weakly. A star marks what is adsorbed. Each fragment is alone in its cell on a clean face, where a film that grows is crowded and rough. Energies are electronic, with no zero-point energy unless they say so. Against 15 barriers of small molecules on Ru, Rh, Ir and NiAl, derived from measurements (three are those of functionals that match molecular beams, one of them RPBE), the mean absolute error was 0.41 eV (46% of the mean size) in rev-vdW-DF2, 0.50 (55%) in r²SCAN+rVV10, 0.35 (39%) in optB88-vdW and 0.16 (18%) in RPBE. On average rev-vdW-DF2 put the 7 from the gas 0.56 eV (77%) too low, the 5 splittings on the surface 0.29 eV (31%) too low and the 3 recombinations 0.28 eV (22%) too high. In rev-vdW-DF2, 29 differences between them of over 0.2 eV (0.87 on average) were 58% off, and 86% had the right sign. So rev-vdW-DF2 missed our pass mark (0.2 eV and 25%, with differences under 50% off and 85% right in sign). RPBE met it. Trends between faces are barely tested. No measured case had a halogen, a precursor or a large ligand, or was on Mo or a silicide. In all 26 whole reactions that were checked against tabulated enthalpies (of metal halides, carbonyls and RuO₄), all four methods put the way from the gaseous precursor to the film too far uphill, by a mean 1.6 to 1.9 eV a molecule (47% to 57% of the mean size). Their spread doesn't show this error, and how it's shared among the steps is unknown."], "members": [{"member": "Mo(110)", "note": "The Mo–O distance is already 2.69 Å in the minimum before this saddle, which is past what counts as a bond. On a rigid slab the saddle has no imaginary mode, so its lowest one is left out of the rates.", "r²SCAN+rVV10": 0.81, "optB88-vdW": 0.73, "RPBE": 0.7}, {"member": "Mo(111)", "note": "On the lowest proposed path DFT couldn't converge this step's saddle, so the barrier is only an estimate, which may be too high or too low.", "rev-vdW-DF2": 0.54, "r²SCAN+rVV10": 0.62, "optB88-vdW": 0.53, "RPBE": 0.57}, {"member": "Mo(321)", "rev-vdW-DF2": 0.65, "r²SCAN+rVV10": 0.63, "optB88-vdW": 0.7, "RPBE": 0.73}]}]}